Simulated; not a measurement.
{"formula": "Na5P3O10·6H2O", "space_group": "P-1", "property": "Bader charges", "method": {"name": "r²SCAN+rVV10, with Bader's analysis of the density", "program": "our DFT code", "known_error": "In our tests on over 100 crystals, our DFT code's and VASP's mean charges of an element differed by 0.01 e in the median, and by about 0.3 e at most, in perchlorates, where our DFT code's match a calculation with all the electrons."}, "notes": ["Sites are numbered by element in the order of the structure's list, and are given only where an element's atoms differ by 0.05 e or more.", "A Bader charge is not an oxidation state: in a salt it's usually smaller, and in an alloy it also counts how the atoms share the space.", "Our own script averages the atoms' charges, and gives any maximum of the density on a bond between two like atoms of a non-metal or metalloid to those atoms.", "The remaining notes are on the crystal's structure and ground state.", "The gap in r²SCAN+rVV10 is typically 20 to 30% too narrow, by our tests."], "structure": {"cell": {"a": 7.454, "b": 9.651, "c": 10.207, "alpha": 90.9, "beta": 94.19, "gamma": 92.61}, "sites": [["Na", "2i", 0.0519, 0.0885, 0.3636], ["Na", "2i", 0.0892, 0.4345, 0.3794], ["Na", "2i", 0.2301, 0.7403, 0.8424], ["Na", "2i", 0.4152, 0.4405, 0.6404], ["Na", "2i", 0.4261, 0.0484, 0.6479], ["H", "2i", 0.0624, 0.4896, 0.8836], ["H", "2i", 0.0904, 0.9889, 0.9036], ["H", "2i", 0.0856, 0.1023, 0.0867], ["H", "2i", 0.0952, 0.4176, 0.0895], ["H", "2i", 0.1694, 0.7454, 0.1231], ["H", "2i", 0.3389, 0.2695, 0.2491], ["H", "2i", 0.3764, 0.7353, 0.1251], ["H", "2i", 0.3916, 0.9941, 0.8993], ["H", "2i", 0.3874, 0.2217, 0.3899], ["H", "2i", 0.3847, 0.5073, 0.8914], ["H", "2i", 0.4397, 0.0923, 0.0996], ["H", "2i", 0.4313, 0.4147, 0.0975], ["P", "2i", 0.047, 0.232, 0.6466], ["P", "2i", 0.2601, 0.2463, 0.891], ["P", "2i", 0.2832, 0.7371, 0.5058], ["O", "2i", 0.0161, 0.9142, 0.859], ["O", "2i", 0.0087, 0.4369, 0.1543], ["O", "2i", 0.0653, 0.2277, 0.8045], ["O", "2i", 0.1054, 0.3733, 0.6033], ["O", "2i", 0.1321, 0.1083, 0.5907], ["O", "2i", 0.1581, 0.7443, 0.6158], ["O", "2i", 0.1663, 0.7939, 0.3728], ["O", "2i", 0.2495, 0.382, 0.9681], ["O", "2i", 0.26, 0.12, 0.9793], ["O", "2i", 0.2655, 0.7274, 0.0678], ["O", "2i", 0.2851, 0.2522, 0.3306], ["O", "2i", 0.3324, 0.592, 0.4693], ["O", "2i", 0.4021, 0.2487, 0.7931], ["O", "2i", 0.443, 0.8414, 0.52], ["O", "2i", 0.4521, 0.9285, 0.8453], ["O", "2i", 0.4601, 0.572, 0.8429]], "relaxed_in": "r²SCAN+rVV10", "starting_structure": "a calculated one from the Materials Project"}, "values": {"mean_charges_e": {"Na": 0.89, "H": 0.62, "P": 3.85, "O": -1.46}, "charges_of_unlike_sites_e": {"H1": 0.61, "H2": 0.61, "H3": 0.63, "H4": 0.63, "H5": 0.6, "H6": 0.59, "H7": 0.63, "H8": 0.61, "H9": 0.64, "H10": 0.62, "H11": 0.63, "H12": 0.62, "O1": -1.28, "O2": -1.27, "O3": -1.61, "O4": -1.58, "O5": -1.58, "O6": -1.6, "O7": -1.61, "O8": -1.54, "O9": -1.54, "O10": -1.26, "O11": -1.26, "O12": -1.59, "O13": -1.57, "O14": -1.58, "O15": -1.28, "O16": -1.28}, "mean_basin_volumes_Å3": {"Na": 8.6, "H": 1.9, "P": 2.9, "O": 18.0}}, "ground_state": {"method": "r²SCAN+rVV10", "program": "our DFT code", "energy_above_hull_meV_per_atom": 13, "magnetic_order": "none"}, "run_times": {"this_property": ["Our DFT code, r²SCAN+rVV10 single point with Bader charges (72 atoms, 60 k-points): 62 s on 16 vCPUs (AMD EPYC)."]}}